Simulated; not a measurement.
{"film": "CoSi", "face": "CoSi(100)", "precursor": "CoH(PF3)4", "co_reactants": ["SiH3N(CH3)2"], "about": "A calculated cycle of thermal atomic layer deposition (ALD), in growth on one face of the film itself, so it says nothing of nucleation on another material. Its values are calculated, and use a measurement only where they say so. The precursor and the process may never have been tried, and volatility wasn't calculated. * marks an adsorbed species, (g) a gas and (s) a solid. Formulas show which atoms are joined, and no multiple bonds.", "caveat": "In rev-vdW-DF2's tests of this slab with Cl, CO and an adatom, a finer k-mesh than the energies' moved an energy of adsorption by up to 0.008 eV (0.5%), a wider cell (where the site was the same) by 0.005 eV (0.3%), and more held layers by 0.01 eV (0.7%), where the percentages are of those energies' mean size. The clean slab has no moment in rev-vdW-DF2, but r²SCAN+rVV10 has a magnetic state that is 20 meV an atom lower, which isn't used.", "series": ["Thermal ALD on CoSi(100) with SiH3N(CH3)2, in which the metal's precursor changes", "Thermal ALD on CoSi(100) from CoH(PF3)4, in which the co-reactant changes", "Thermal ALD from CoH(PF3)4 and SiH3N(CH3)2, in which the film or its face changes"], "conditions": "CoH(PF3)4 at 10 Pa for 2 s, then SiH3N(CH3)2 at 100 Pa for 10 s, each followed by 5 s in vacuum.", "method": {"slab": "The slab was cut from the crystal at rev-vdW-DF2's lattice (a = 4.419 Å), and is 7.5 Å thick, with its lowest 50% of atoms held and Co and Si outermost. In rev-vdW-DF2 it had the lowest surface energy, by only 1 to 3%, of 29 endings of 6 low-index faces that aren't polar, each in its smallest cell, at chemical potentials midway between those of the film's equilibria with its two neighbouring solids.", "dft": "Plane-wave PAW DFT in our DFT code. Each adsorbed fragment and each step was calculated alone on a slab about 11 to 14 Å wide. Learned potentials proposed poses and paths, and rev-vdW-DF2 gave the structures and the adsorbates' harmonic vibrations. r²SCAN+rVV10, optB88-vdW and RPBE are single points on those. optB88-vdW is close kin to rev-vdW-DF2, so their agreement shows little. RPBE has no dispersion, and can leave a molecule unbound on those structures, which acts as a false barrier to its landing, so its kinetics means little for bulky precursors. r²SCAN+rVV10 would make this slab a magnet, so for states with a moment it ran without spin, and rev-vdW-DF2's change with spin was added. ", "network": "The steps were listed by rule: the loss of each ligand, the scissions of small fragments, chosen transfers of H and of ligands, and the ways to volatile products. A step outside that list may be faster. A metal complex or silane that any of our cycles doses is taken only in the pose in which it lands, even where a step makes it on the face. Some have a form that is lower by 0.2 to about 2 eV, so such a step can be far too slow. A larger ligand breaks down only by the one or two routes that a rough search with the learned potential PET-MAD found easiest, and takes H in one order. That choice matters: for one Ru precursor, adding other cycles' carbon fragments cut the growth 7 to 600 times, and the precursor's own deposition thousands of times.", "rates": "Harmonic transition-state theory, on the adsorbates' own modes less a saddle's lowest, with those under 50 cm⁻¹ raised to that, and ideal gases with their full entropy. There's no tunnelling, and equivalent paths count once. Diffusion and a molecule's landing in its adsorbed state are assumed to have no barrier. An atom joins or leaves a solid, with no barrier, as a bare adatom. On a flat face a lone one usually lies well above the solid, so the last ligand may leave more easily at a real step or island. A metal atom can also do so with one of the face's O, as at a kink, and in a further run with one halogen. Either can give etching, which may or may not be real. Where DFT's layers of a compound film's own elements, or of Al or Zn, gather into islands, atoms also pass straight between those and the solids, which can speed etching as well as growth, though a step's values are a lone adatom's. Other atoms first have to leave theirs.", "simulation": "Our own mean-field rate equations, with 15 sites a nm² and nothing fitted to measurements, ran from the clean face for up to 100 cycles. Residues can go on building up for thousands, so even a growth that isn't marked as still changing may later fall, or stop. By-products never return, one with a metal, Si or B but no C or H leaves no faster than its vapour pressure in that functional allows (where it isn't also a reactant, and the calculated solids and 100 Pa of O2 can make it up; RPBE's is often many powers of ten above the others', and can give false etching), and the face keeps its structure. In a cycle, residues stay on top and block the face, and a solid that their chemical potentials favour is only noted. The precursor was also run by itself, on the steps that all its cycles on this face share, and once more with its metal's carbides, nitrides, oxides and phosphides free to grow and one atomic layer of the film within reach. Any carbon of its own can also become graphite, with no barrier, in a third such run, and in no other. In those three its own O, and its N except on a nitride, are crowded as its other fragments are. No other solid has a surface of its own, so the model can miss the growth of an oxide that ends a real window. The cycles ended sooner only where they repeated exactly, or were very slow to integrate. Any others are marked as still changing if their deposit varied by over 5% plus 0.005 atoms a nm² in the last 30, unless they swing. A swing's mean can depend on the time steps. The metal and each calculated compound of the film's two elements can grow, with no barrier to nucleation or to mixing, though a bare metal atom reaches a compound only through its pure solid, and one atomic layer of the earlier film can react in each cycle, or in the whole of a reactant's run by itself. Many windows rest on that depth. Si or B that nothing takes up stays adsorbed, so its dose limits itself by assumption. Bare foreign adatoms that are under 1e-20 a site name no solid, unless the face also holds islands of them, or bare carbon chains.", "crowding": "A fragment's binding weakens as in DFT's layers of it, or of one with the same two or more atoms other than H, and steeply beyond the densest, which a small cell can make too sharp for a large ligand. Any other, and NH3, is raised by the layer's spreading pressure times its van der Waals footprint, and if it's volatile by at most its binding. Any attraction in DFT's layers is left out, unless single atoms gather into islands. A gas with a calculated vapour pressure counts as volatile above 1e-4 Pa, a sharp switch that can itself start or stop the growth. Only this cycle's own layers lend their curves, so another cycle on this face may crowd the same fragment differently. A molecule that may lie on top of the layer takes almost no room, so one that evaporates slowly can pile up past a layer. A metal complex's saddle is raised as its reactants are, and any other by the mean of its two sides. There are no hydrogen bonds between unlike species, so NH3 and H2O are hindered too much. In 5678 of our rev-vdW-DF2 calculations of a fragment or a saddle in a layer of another, made after this rule was chosen, the mean rise was 0.52 eV, and 0.80 eV by this rule, whose mean error was 0.50 eV (77% of the rises' mean size). 40% of those layers were of O, CO, Cl or F, and 75% on pure metals. A full layer can jam, since a step's products need their whole size in it, which can give a false lack of growth. Growth can be very sensitive to those sizes: making one residue 7% smaller cut one cycle's a hundredfold, and giving fragments that differ only in H their own sizes, in place of one, moved some onsets by over 200 K, in several functionals alike. The model also assumes that H crowds only H, that bare metal atoms crowd only each other, that a co-reactant's own O, N, halogen, Si, B, Al or Zn species crowd only each other (but for O beside a halide or oxide precursor), and that all the rest crowd each other. In DFT's layers those groups do crowd each other. The assumption stands in for a real layer's defects and for reactions on top of it, so the groups' amounts can add up to more than a real face holds. One further run has a single group. Where a layer was calculated in two cells, and its lone fragment binds more strongly in the wider one than in the narrower, that gain is left out, as is any smaller repulsion."}, "checks_against_measurements": ["This model missed our pass mark against published processes (70% of each outcome right, and temperatures within 50 K, better than guessing their median and 75% in order). So did an earlier version, whose cases guided its changes. It ran at its own doses, on flat faces, and is fitted to no case, but wasn't built blind to any. Growth counted, self-limited or not, at any temperature that the paper tried, unless one foreign solid stayed favoured. The figures are rev-vdW-DF2's. Its new cases are too few for a pass. Of 6 processes that grew the metal, it grew it in 3, but all of those are just old cases with one more dose. In 6 that grew an oxide or a nitride, it grew no metal, but nothing else either. For 7 precursors, its temperatures of decomposition were a mean 219 K from the published ones (42% of the absolute temperature; +162 K with its sign), or 120 K (23%; +40 K) if their carbon can become graphite, against 85 K for guessing their median. Many of the published ones are only upper bounds, and one is disputed. On the old cases, which are no test of the changes, it grew the metal in 19 of the 24 that did (RPBE in 4, and rev-vdW-DF2 in 2 if every adsorbate crowds every other), and wrongly in 3 of the 11 that didn't. It was off by 78 K (16%; +58 K) in 18 lowest reported temperatures of growth, against 47 K for guessing, and by 267 K (50%; +255 K) in 8 of decomposition, or 126 K (24%; +37 K) with graphite, against 86 K. Temperatures outside 50 to 650 °C count as those ends, and without graphite 9 of the 15 precursors didn't decompose below 650 °C. Most of the processes that grew the metal burn the ligands of Ru, Rh or Ir, and none confirms the model's growth from a chloride, or of a silicide or an aluminide.", "Against the tabulated enthalpies of 26 whole reactions of 12 precursors (halides, carbonyls and RuO₄), for each molecule of precursor, the mean absolute error was 1.57 eV (47% of the mean size) in rev-vdW-DF2, 1.59 (47%) in r²SCAN+rVV10, 1.94 (57%) in optB88-vdW and 1.76 (52%) in RPBE. Every one was too far uphill in every method, so the methods' spread doesn't show this error. VASP repeated three of them in all but RPBE, and was a further 0.05 to 0.36 eV uphill (2% to 13% of the error). In rev-vdW-DF2, 93 differences between them of over 0.3 eV (5.1 on average) were 15% off, and 95% had the right sign. So rev-vdW-DF2 missed our pass mark (0.5 eV and 15%). For 3 that burn two precursors' ligands, the mean absolute error was 5.53 eV (8.9% of the mean size) in rev-vdW-DF2, 4.46 (7.1%) in r²SCAN+rVV10, 5.67 (9.1%) in optB88-vdW and 4.88 (7.8%) in RPBE. So rev-vdW-DF2 missed our pass mark (the same).", "Against 15 barriers of small molecules on Ru, Rh, Ir and NiAl, derived from measurements (three are those of functionals that match molecular beams, one of them RPBE), the mean absolute error was 0.41 eV (46% of the mean size) in rev-vdW-DF2, 0.50 (55%) in r²SCAN+rVV10, 0.35 (39%) in optB88-vdW and 0.16 (18%) in RPBE. On average rev-vdW-DF2 put the 7 from the gas 0.56 eV (77%) too low, the 5 splittings on the surface 0.29 eV (31%) too low and the 3 recombinations 0.28 eV (22%) too high. In rev-vdW-DF2, 29 differences between them of over 0.2 eV (0.87 on average) were 58% off, and 86% had the right sign. So rev-vdW-DF2 missed our pass mark (0.2 eV and 25%, with differences under 50% off and 85% right in sign). RPBE met it. Trends between faces are barely tested. No measured case had a halogen, a precursor or a large ligand, or was on Mo or a silicide.", "Against 9 binding energies of H, O and small molecules on Ru, Rh and Ir, derived from measurements, the mean absolute error was 0.33 eV (29% of the mean size) in rev-vdW-DF2, 0.49 (43%) in r²SCAN+rVV10, 0.33 (29%) in optB88-vdW and 0.29 (25%) in RPBE. In rev-vdW-DF2, all of them were too strong. RPBE's error is mostly that of NH₃ and two alkanes, which it binds too weakly or not at all. In rev-vdW-DF2, 7 differences between them of over 0.2 eV (0.61 on average) were 25% off, and 100% had the right sign. So rev-vdW-DF2 missed our pass mark (0.2 eV and 25%, with differences under 50% off and 85% right in sign). Trends between faces are barely tested. No measured case had a halogen, a precursor or a large ligand, or was on Mo or a compound."], "this_network": {"fragments": 84, "steps": {"with a saddle": 117, "with no saddle on their lowest proposed path": 7, "with an estimated top": 3, "dropped, since a fragment of theirs falls apart by itself": 1}, "layers": 19}, "how_steps_are_given": "Each functional's list is the reaction energy and the barrier (electronic, in eV), and log10 of the rate constant per second at 200, 300 and 400 °C. All are for the bare face, and count from reactants that lie apart, so crowding changes them. A rate is the constant times each reactant's coverage, and a landing's is for one site at its dose's pressure. The bonds and the prefactor are rev-vdW-DF2's, and the prefactor goes with the electronic barrier at 300 °C. The lists of fastest steps rank only scissions, chosen transfers and desorption, and not additions or most other reverse steps, which may be faster.", "cycle": {"simulation": "rev-vdW-DF2's at 400 °C", "outcome": "no growth of CoSi, with solid C favoured", "route": "A closed route for one unit of film, which doesn't run at any useful rate. It's pieced together from the commonest steps in any of that simulation's cycles, with a preference for taking up a co-reactant and for ordinary by-products.", "net": {"reaction": "CoH(PF3)4(g) + SiH3N(CH3)2(g) → CoSi(s) + 4 PF3(g) + CH3NCH2(g) + 5/2 H2(g)", "electronic energy, and free energy at 200, 300 and 400 °C with each gas at 1 bar, in eV": {"rev-vdW-DF2": [2.18, -2.08, -2.86, -3.64], "r²SCAN+rVV10": [3.28, -0.98, -1.76, -2.53], "optB88-vdW": [2.36, -1.9, -2.68, -3.46], "RPBE": [1.52, -2.75, -3.53, -4.3]}, "agreement": "The functionals agree on the sign at 300 °C, where they differ by up to 1.77 eV, or 65% of its mean size.", "by_other_methods": {"about": "Enthalpy at 298 K, partly from measurement. The gases and the solid's free atoms are in each method, in Gaussians, with rev-vdW-DF2's vibrations. The atoms condense by their elements' measured enthalpies of sublimation (CRC Handbook, 2000), and a compound forms from its elements in rev-vdW-DF2. It has no spin–orbit coupling, whose lowering of a heavy atom would put deposition further downhill. No rate or simulation uses it. Against the tabulated enthalpies of 12 reductions of gaseous halides and oxides by H₂, the mean absolute error was 0.46 eV (20% of the mean size) in ωB97M-V, 0.55 (23%) in ωB97M(2) and 0.35 (15%) in CCSD(T). So ωB97M-V missed our pass mark (0.5 eV and 15%). On the 26 reactions by which the slabs' methods were checked, the mean absolute error was 0.72 eV (21% of the mean size) in ωB97M-V, 0.85 (25%) in ωB97M(2) and 0.32 (9.4%) in CCSD(T). On the 3 that burn ligands, the mean absolute error was 1.68 eV (2.7% of the mean size) in ωB97M-V, 1.68 (2.7%) in ωB97M(2) and 0.32 (2.1%) in CCSD(T) (on the 1 that gave a value). No scored case had Rh or Ir. The double hybrid ωB97M(2) can break down on Ni and Co complexes: it gives 4.0 eV for Ni(CO)4 → Ni + 4 CO, over twice CCSD(T)'s 1.9. No scored case had Co.", "enthalpy_at_25_°C_eV": {"ωB97M-V": 0.86, "ωB97M(2)": 4.1}}}, "doses": [{"dose": "CoH(PF3)4", "sum": "CoH(PF3)4(g) + Si* → CoSi(s) + 4 PF3(g) + 1/2 H2(g)", "steps": [{"step": "CoH(PF3)4(g) → CoH(PF3)4*", "rev-vdW-DF2": [-0.72, 0.0, 3.6, 3.6, 3.5], "r²SCAN+rVV10": [-0.84, 0.0, 3.6, 3.6, 3.5], "optB88-vdW": [-0.95, 0.0, 3.6, 3.6, 3.5], "RPBE": [0.58, 0.58, -7.4, -6.2, -5.3]}, {"step": "CoH(PF3)4* → Co(PF3)4* + H*", "note": "Its lowest proposed path had no saddle. Any further barrier is the height of a pose on that path over the lowest one.", "rev-vdW-DF2": [-0.1, 0.28, 10.2, 10.8, 11.2], "r²SCAN+rVV10": [-0.19, 0.32, 9.7, 10.4, 10.9], "optB88-vdW": [-0.12, 0.26, 10.4, 11.0, 11.4], "RPBE": [0.02, 0.27, 10.2, 10.8, 11.3], "log10_prefactor": 13.2}, {"step": "Co(PF3)4* → Co(PF3)3* + PF3*", "note": "Its top isn't a converged saddle, but is held where a learned potential's was.", "rev-vdW-DF2": [-2.46, 0.22, 8.8, 9.2, 9.5], "r²SCAN+rVV10": [-2.76, 0.1, 10.0, 10.2, 10.4], "optB88-vdW": [-2.27, 0.28, 8.1, 8.7, 9.0], "RPBE": [-1.92, 0.64, 4.3, 5.5, 6.3], "log10_prefactor": 11.1}, {"step": "Co(PF3)3* → Co(PF3)2* + PF3*", "note": "Its lowest proposed path had no saddle. Any further barrier is the height of a pose on that path over the lowest one.", "rev-vdW-DF2": [-1.13, 0.13, 11.2, 11.5, 11.6], "r²SCAN+rVV10": [-1.2, 0.28, 9.7, 10.2, 10.6], "optB88-vdW": [-1.08, 11.2, 11.4, 11.6], "RPBE": [-1.4, 0.0, 12.6, 12.6, 12.6], "log10_prefactor": 12.6}, {"step": "Co(PF3)2* → Co(PF3)* + PF3*", "note": "Its lowest proposed path had no saddle. Any further barrier is the height of a pose on that path over the lowest one.", "rev-vdW-DF2": [-0.04, 0.02, 12.1, 12.1, 12.1], "r²SCAN+rVV10": [0.04, 0.15, 10.6, 10.9, 11.1], "optB88-vdW": [-0.04, 0.0, 12.4, 12.4, 12.4], "RPBE": [-0.11, 0.0, 12.7, 12.6, 12.6], "log10_prefactor": 12.3}, {"step": "Co(PF3)* → Co* + PF3*", "rev-vdW-DF2": [0.03, 0.45, 8.0, 8.8, 9.4], "r²SCAN+rVV10": [0.13, 5.8, 7.0, 7.9], "optB88-vdW": [0.01, 0.42, 8.4, 9.1, 9.7], "RPBE": [-0.07, 0.28, 9.8, 10.3, 10.7], "bonds_at_the_saddle": "Co–P 3.86 Å", "log10_prefactor": 12.8}, {"step": "PF3* → PF3(g)", "times": "4", "rev-vdW-DF2": [1.85, 1.85, -2.2, 1.0, 3.3], "r²SCAN+rVV10": [2.22, 2.22, -6.1, -2.2, 0.5], "optB88-vdW": [1.84, 1.84, -2.1, 1.1, 3.3], "RPBE": [1.29, 1.29, 3.8, 6.0, 7.5], "log10_prefactor": 17.3}, {"step": "2 H* → H2*", "times": "1/2", "rev-vdW-DF2": [-0.21, 0.22, 11.6, 12.0, 12.3], "r²SCAN+rVV10": [-0.26, 0.16, 12.2, 12.5, 12.7], "optB88-vdW": [-0.2, 0.26, 11.1, 11.6, 11.9], "RPBE": [-0.21, 0.26, 11.1, 11.6, 11.9], "bonds_at_the_saddle": "H–H 1.97 Å", "log10_prefactor": 13.9}, {"step": "H2* → H2(g)", "times": "1/2", "rev-vdW-DF2": [8.5, 9.6, 10.3], "r²SCAN+rVV10": [0.83, 0.83, 6.6, 8.0, 9.0], "optB88-vdW": [0.59, 0.59, 9.2, 10.2, 10.8], "RPBE": [0.44, 0.44, 10.8, 11.5, 11.9], "log10_prefactor": 15.3}, {"step": "Co* → Co(s)", "note": "r²SCAN+rVV10's energy is left out, since the adatom's borrowed change with spin wouldn't cancel against the solid's own. That functional's simulation still uses it.", "reaction_energy_eV": {"rev-vdW-DF2": -1.12, "optB88-vdW": -1.08, "RPBE": -0.96}}, {"step": "Co(s) + Si* → CoSi(s)", "reaction_energy_eV": {"rev-vdW-DF2": -1.09, "r²SCAN+rVV10": -0.94, "optB88-vdW": -1.0, "RPBE": -1.05}}]}, {"dose": "SiH3N(CH3)2", "sum": "SiH3N(CH3)2(g) → CH3NCH2(g) + 2 H2(g) + Si*", "steps": [{"step": "SiH3N(CH3)2(g) → SiH3N(CH3)2*", "rev-vdW-DF2": [-2.05, 0.0, 5.0, 4.9, 4.9], "r²SCAN+rVV10": [-2.34, 0.0, 5.0, 4.9, 4.9], "optB88-vdW": [-1.97, 0.0, 5.0, 4.9, 4.9], "RPBE": [-0.81, 0.0, 5.0, 4.9, 4.9]}, {"step": "SiH3N(CH3)2* → SiH2N(CH3)2* + H*, with no saddle by assumption", "note": "Many starts of SiH3N(CH3)2* fell apart as they relaxed on the learned potential PET-MAD, so the simulation lets it split and rejoin with no saddle, beside any path that has one. DFT didn't test that.", "reaction_energy_eV": {"rev-vdW-DF2": -0.26, "r²SCAN+rVV10": -0.38, "optB88-vdW": -0.12, "RPBE": -0.17}}, {"step": "SiH2N(CH3)2* → SiHN(CH3)2* + H*", "rev-vdW-DF2": [0.32, 0.41, 9.6, 10.3, 10.8], "r²SCAN+rVV10": [0.36, 0.51, 8.4, 9.3, 10.0], "optB88-vdW": [0.31, 0.39, 9.8, 10.4, 10.9], "RPBE": [0.28, 0.33, 10.4, 11.0, 11.4], "bonds_at_the_saddle": "Si–H 2.36 Å", "log10_prefactor": 13.9}, {"step": "SiHN(CH3)2* → SiN(CH3)2* + H*", "rev-vdW-DF2": [0.36, 0.36, 9.7, 10.4, 10.9], "r²SCAN+rVV10": [0.51, 0.51, 8.1, 9.1, 9.8], "optB88-vdW": [0.37, 0.38, 9.6, 10.4, 10.9], "RPBE": [0.31, 0.31, 10.2, 10.9, 11.3], "bonds_at_the_saddle": "Si–H 2.42 Å", "log10_prefactor": 13.6}, {"step": "SiN(CH3)2* → N(CH3)2* + Si*", "note": "Its lowest proposed path had no saddle. Any further barrier is the height of a pose on that path over the lowest one.", "rev-vdW-DF2": [-0.2, 0.32, 11.2, 11.8, 12.2], "r²SCAN+rVV10": [-0.23, 0.29, 11.5, 12.0, 12.4], "optB88-vdW": [-0.2, 0.29, 11.5, 12.0, 12.4], "RPBE": [-0.22, 0.28, 11.6, 12.1, 12.5], "log10_prefactor": 14.6}, {"step": "N(CH3)2* → CH3NCH2* + H*", "rev-vdW-DF2": [0.25, 0.79, 5.8, 7.0, 7.9], "r²SCAN+rVV10": [0.19, 0.74, 6.2, 7.4, 8.2], "optB88-vdW": [0.32, 0.9, 4.6, 6.1, 7.1], "RPBE": [0.37, 0.93, 4.3, 5.8, 6.9], "bonds_at_the_saddle": "C–H 1.67 Å", "log10_prefactor": 13.9}, {"step": "CH3NCH2* → CH3NCH2(g)", "rev-vdW-DF2": [1.88, 1.88, -1.0, 2.3, 4.6], "r²SCAN+rVV10": [2.12, 2.12, -3.5, 0.2, 2.8], "optB88-vdW": [1.84, 1.84, -0.6, 2.6, 4.9], "RPBE": [0.9, 0.9, 9.4, 10.9, 11.9], "log10_prefactor": 18.8}, {"step": "2 H* → H2*", "times": "2", "values": "as above"}, {"step": "H2* → H2(g)", "times": "2", "values": "as above"}]}]}, "competing_reactions": {"fastest_steps_of_each_reactant_and_ligand": {"CoH(PF3)4*": [{"step": "CoH(PF3)4* → CoH(PF3)4(g)", "rev-vdW-DF2": [0.72, 0.72, 10.2, 11.4, 12.3], "r²SCAN+rVV10": [0.84, 0.84, 8.9, 10.4, 11.4], "optB88-vdW": [0.95, 0.95, 7.7, 9.4, 10.5], "RPBE": [-0.58, 0.0, 13.0, 13.1, 13.1], "log10_prefactor": 17.7}, {"step": "CoH(PF3)4* → Co(PF3)4* + H*", "values": "as above"}, {"step": "CoH(PF3)4* + H* → Co(PF3)4* + H2*", "rev-vdW-DF2": [-0.31, 0.33, 9.9, 10.6, 11.0], "r²SCAN+rVV10": [-0.45, 0.44, 8.8, 9.6, 10.3], "optB88-vdW": [-0.32, 0.33, 10.0, 10.6, 11.1], "RPBE": [-0.18, 0.11, 12.3, 12.5, 12.7], "bonds_at_the_saddle": "Co–H 2.03 Å, H–H 0.94 Å", "log10_prefactor": 13.5}], "SiH3N(CH3)2*": [{"step": "SiH3N(CH3)2* → SiH2N(CH3)2* + H*", "rev-vdW-DF2": [-0.26, 0.07, 12.8, 12.9, 12.9], "r²SCAN+rVV10": [-0.38, 0.09, 12.6, 12.7, 12.8], "optB88-vdW": [-0.12, 0.09, 12.6, 12.7, 12.8], "RPBE": [-0.17, 0.08, 12.7, 12.8, 12.9], "bonds_at_the_saddle": "Si–H 2.26 Å", "log10_prefactor": 13.5}, {"step": "SiH3N(CH3)2* → N(CH3)2* + SiH3*", "rev-vdW-DF2": [-0.02, 2.3, 4.2, 5.5], "r²SCAN+rVV10": [-0.06, 1.12, 1.3, 3.3, 4.7], "optB88-vdW": [0.06, 1.03, 2.2, 4.1, 5.4], "RPBE": [-0.05, 1.05, 2.0, 3.9, 5.2], "bonds_at_the_saddle": "N–Si 2.64 Å", "log10_prefactor": 13.1}, {"step": "SiH3N(CH3)2* → SiH3N(CH3)2(g)", "rev-vdW-DF2": [2.05, 2.05, -2.8, 0.9, 3.4], "r²SCAN+rVV10": [2.34, 2.34, -5.9, -1.7, 1.3], "optB88-vdW": [1.97, 1.97, -1.9, 1.6, 4.0], "RPBE": [0.81, 0.81, 10.5, 11.8, 12.7], "log10_prefactor": 18.9}], "PF3*": [{"step": "PF3* → PF2* + F*", "rev-vdW-DF2": [0.28, 0.8, 4.3, 5.8, 6.8], "r²SCAN+rVV10": [0.3, 0.9, 3.3, 4.9, 6.1], "optB88-vdW": [0.25, 0.81, 4.2, 5.7, 6.7], "RPBE": [0.31, 0.91, 3.2, 4.8, 6.0], "bonds_at_the_saddle": "F–P 2.08 Å", "log10_prefactor": 12.8}, {"step": "PF3* → PF3(g)", "values": "as above"}]}, "the_precursor_alone": {"about": "One dose and purge of the precursor on the clean face at 400 °C, in rev-vdW-DF2's simulation.", "gases_given_off_less_taken_up_per_nm2": {"SiF4(g)": 3.2, "CoH(PF3)4(g)": -1.4, "SiHF3(g)": 0.94, "H2(g)": 0.21, "PF3(g)": 0.16, "SiF2(g)": 0.025}, "left_on_each_nm2": {"P*": 5.3, "Co*": 0.12, "SiF3*": 0.074}, "one_of_its_routes": "13/2 CoSi(s) + CoH(PF3)4(g) → 13/4 Co2Si(s) + Co(s) + 9/4 SiF4(g) + SiHF3(g) + 4 P*", "steps": [{"step": "CoH(PF3)4(g) → CoH(PF3)4*", "values": "as above"}, {"step": "CoH(PF3)4* → Co(PF3)4* + H*", "values": "as above"}, {"step": "Co(PF3)4* → Co(PF3)3* + PF3*", "values": "as above"}, {"step": "Co(PF3)3* → Co(PF3)2* + PF3*", "values": "as above"}, {"step": "Co(PF3)2* → Co(PF3)* + PF3*", "values": "as above"}, {"step": "Co(PF3)* → Co* + PF3*", "values": "as above"}, {"step": "PF3* → PF2* + F*", "times": "4", "values": "as above"}, {"step": "PF2* → PF* + F*", "times": "4", "rev-vdW-DF2": [-0.38, 0.36, 9.6, 10.2, 10.7], "r²SCAN+rVV10": [-0.29, 0.58, 7.2, 8.3, 9.0], "optB88-vdW": [-0.45, 0.33, 10.0, 10.6, 11.0], "RPBE": [-0.38, 0.39, 9.3, 10.0, 10.5], "bonds_at_the_saddle": "F–P 1.79 Å", "log10_prefactor": 13.4}, {"step": "PF* → F* + P*", "times": "4", "rev-vdW-DF2": [-1.05, 0.22, 10.3, 10.7, 10.9], "r²SCAN+rVV10": [-1.24, 0.23, 10.2, 10.6, 10.9], "optB88-vdW": [-1.0, 0.31, 9.3, 9.9, 10.3], "RPBE": [-0.99, 0.31, 9.3, 9.9, 10.3], "bonds_at_the_saddle": "F–P 1.81 Å", "log10_prefactor": 12.6}, {"step": "Co* → Co(s)", "values": "as above"}, {"step": "2 CoSi(s) → Co2Si(s) + Si*", "times": "13/4", "reaction_energy_eV": {"rev-vdW-DF2": 0.94, "r²SCAN+rVV10": 0.9, "optB88-vdW": 0.84, "RPBE": 0.96}}, {"step": "Si* + F* → SiF*", "times": "13/4", "rev-vdW-DF2": [-0.09, 0.63, 6.1, 7.2, 8.0], "r²SCAN+rVV10": [-0.15, 0.86, 3.6, 5.2, 6.3], "optB88-vdW": [-0.06, 0.61, 6.3, 7.4, 8.2], "RPBE": [-0.08, 0.68, 5.5, 6.8, 7.7], "bonds_at_the_saddle": "F–Si 1.86 Å", "log10_prefactor": 12.8}, {"step": "SiF* + F* → SiF2*", "times": "13/4", "rev-vdW-DF2": [-0.56, 0.15, 10.8, 11.0, 11.2], "r²SCAN+rVV10": [-0.45, 0.19, 10.3, 10.7, 10.9], "optB88-vdW": [-0.65, 0.16, 10.7, 11.0, 11.2], "RPBE": [-0.63, 0.24, 9.8, 10.3, 10.6], "bonds_at_the_saddle": "Si–F 2.15 Å", "log10_prefactor": 12.4}, {"step": "SiF2* + F* → SiF3*", "times": "13/4", "rev-vdW-DF2": [-0.52, 10.5, 10.8, 11.0], "r²SCAN+rVV10": [-0.57, 0.13, 10.6, 10.9, 11.0], "optB88-vdW": [-0.56, 10.5, 10.8, 11.0], "RPBE": [-0.53, 0.27, 9.1, 9.6, 9.9], "bonds_at_the_saddle": "F–Si 2.22 Å", "log10_prefactor": 12.0}, {"step": "SiF3* + H* → SiHF3*", "rev-vdW-DF2": [0.02, 0.21, 11.1, 11.5, 11.7], "r²SCAN+rVV10": [-0.07, 0.16, 11.6, 11.9, 12.1], "optB88-vdW": [0.06, 0.27, 10.4, 10.9, 11.3], "RPBE": [0.04, 0.22, 10.9, 11.3, 11.6], "bonds_at_the_saddle": "Si–H 2.23 Å", "log10_prefactor": 13.3}, {"step": "SiHF3* → SiHF3(g)", "rev-vdW-DF2": [1.18, 1.18, 4.1, 6.2, 7.6], "r²SCAN+rVV10": [1.43, 1.43, 1.4, 3.9, 5.7], "optB88-vdW": [1.15, 1.15, 4.4, 6.4, 7.8], "RPBE": [0.6, 0.6, 10.2, 11.2, 11.9], "log10_prefactor": 16.5}, {"step": "SiF3* + F* → SiF4*", "times": "9/4", "note": "Its top is the highest of several saddles.", "rev-vdW-DF2": [0.64, -3.5, -0.7, 1.2], "r²SCAN+rVV10": [0.64, 1.57, -4.3, -1.4, 0.6], "optB88-vdW": [0.64, 1.51, -3.6, -0.8, 1.1], "RPBE": [0.45, 1.61, -4.8, -1.8, 0.3], "bonds_at_the_saddle": "F–Si 2.25 Å", "log10_prefactor": 12.4}, {"step": "SiF4* → SiF4(g)", "times": "9/4", "rev-vdW-DF2": [0.23, 0.23, 12.8, 13.1, 13.1], "r²SCAN+rVV10": [0.33, 0.33, 11.9, 12.2, 12.5], "optB88-vdW": [0.31, 0.31, 12.0, 12.4, 12.6], "RPBE": [-0.11, 0.0, 13.0, 13.1, 13.1], "log10_prefactor": 15.1}]}, "by_thermodynamics": {"about": "Each reactant's most favourable overall reaction by itself or with the film, whatever its rate, among the calculated solids and this network's gases, by rev-vdW-DF2's free energy at 300 °C.", "CoH(PF3)4": {"reaction": "3 CoSi(s) + CoH(PF3)4(g) → 4 CoP(s) + 3 SiF4(g) + 1/2 H2(g)", "electronic energy, and free energy at 200, 300 and 400 °C with each gas at 1 bar, in eV": {"rev-vdW-DF2": [-9.28, -10.98, -11.29, -11.61], "r²SCAN+rVV10": [-9.38, -11.08, -11.4, -11.71], "optB88-vdW": [-9.64, -11.34, -11.66, -11.97], "RPBE": [-8.66, -10.36, -10.67, -10.99]}, "agreement": "The functionals agree on the sign at 300 °C, where they differ by up to 0.99 eV, or 9% of its mean size."}, "SiH3N(CH3)2": {"reaction": "SiH3N(CH3)2(g) → 1/4 Si3N4(s) + 1/4 SiC(s) + H2(g) + 7/4 CH4(g)", "electronic energy, and free energy at 200, 300 and 400 °C with each gas at 1 bar, in eV": {"rev-vdW-DF2": [-2.97, -3.84, -4.0, -4.16], "r²SCAN+rVV10": [-3.24, -4.11, -4.27, -4.43], "optB88-vdW": [-3.0, -3.87, -4.04, -4.19], "RPBE": [-2.63, -3.5, -3.66, -3.82]}, "agreement": "The functionals agree on the sign at 300 °C, where they differ by up to 0.61 eV, or 15% of its mean size."}}, "decomposition_in_the_gas": {"method": "Single points in Gaussian bases in our DFT code, on PBE0-D3(BJ) structures, for the single steps that a search with the learned potential OrbMol-v2 found likeliest. Saddles have transition-state theory's rates, and bonds that break without one a ceiling, from rejoining at every collision. The rates are for 10 Pa of the vapour in 100 Pa of N2, and are forward ones alone, so less is lost where the products rejoin. Surfaces, chains and routes of several steps aren't counted, and can be far faster. Against 5 measured rates of silanes' and aluminium alkyls' eliminations at high pressure, the rates were off by a mean factor of 18.1 in ωB97M-V, 19.8 in PBE0-D3(BJ) and 86.0 in r²SCAN-D4. As free-energy barriers, in ωB97M-V, 8 differences between them of over 0.2 eV (0.68 on average) were 29% off, and 100% had the right sign. So ωB97M-V missed our pass mark (tenfold, with differences under 50% off and 85% right in sign). No transition metal's rate was checked, nor the slowing at low pressure. These rates aren't in the simulation.", "CoH(PF3)4": {"fastest_at_400_°C": "CoH(PF3)4 → CoH(PF3)3 + PF3", "log10 of a ceiling on the calculated channels' forward rate per second at 200, 300 and 400 °C": {"ωB97M-V": [-0.3, 3.3, 5.7], "PBE0-D3(BJ)": [-1.5, 2.3, 5.0], "r²SCAN-D4": [-3.6, 0.6, 3.5], "ωB97M(2)": [-6.0, -1.4, 1.8], "CCSD(T)": [-2.4, 1.6, 4.3]}}, "SiH3N(CH3)2": {"fastest_at_400_°C": "SiH3N(CH3)2 → SiHN(CH3)2 + H2", "log10 of the calculated channels' forward rate per second at 200, 300 and 400 °C": {"ωB97M-V": [-14.8, -9.8, -6.3], "PBE0-D3(BJ)": [-13.4, -8.7, -5.3], "r²SCAN-D4": [-12.9, -8.3, -4.9], "ωB97M(2)": [-15.8, -10.6, -7.0], "CCSD(T)": [-15.0, -10.0, -6.5]}}}}, "simulated_growth": {"about": "Simulated every 25 °C. Growth is the metal's atoms a nm² in the last cycle, and counts from 0.15. It's unlimited, as in chemical vapour deposition, if it's over 30 or if a dose of the precursor by itself still deposits over a quarter as much after 200 to 1,900 s of it, on the shared steps, which lack any traps or routes that this cycle's add. That deposit may then still be changing, by tenfold or more. What one reactant deposits otherwise is named at about that share, and etching is a net loss of the metal. Such rates assume an endless supply of gas. Self-limited growth needn't be saturated, since the cycle may clear the residues that stop a reactant by itself. A window is where growth is self-limited, the metal's share of the deposit is within 9 at.% of the film's, the precursor doesn't go on depositing with its residues, and no foreign solid is named. One is named only if it's favoured at the end of every dose (in unlimited growth, of the precursor's), among the elements and the incomplete set of compounds, nearly all binary, that were calculated. The face also has to hold over one atom a nm² of each of its foreign elements, even if only in whole ligands, so a solid may be favoured within a window too. Of several, the one that gains most for each of its atoms is named, though another may be more stable. All four functionals put every checked deposition from a halide, a carbonyl or RuO4 too far uphill, by about half of its enthalpy's mean size, so a lack of growth, or etching, may be false even where they agree.", "doubt": "Any metal from the precursor by itself grows at this compound face's rates, though it would soon cover the face, so such growth may be false.", "rev-vdW-DF2": {"°C": [100, 150, 200, 250, 300, 350, 400], "Co in a cycle": [0, 0, 0, 0, 0, 0, 0], "Si in a cycle": [0, 0, 0, 0, 0, 0, 0], "Co from the precursor alone": [0, 0, 0.0088, 0.016, 0, 0, 0], "at_400_°C_where_the_cycles_give_no_growth": {"left_on_each_nm2": {"Si*": 15, "P*": 5.3, "C2*": 1.7}, "most_limiting_step": "CoH(PF3)4* → Co(PF3)4* + H*, in the dose and purge of CoH(PF3)4. Its barrier on the bare face is 0.28 eV. Made ten times faster both ways, it raises the growth a few cycles later from 8.5e-05 to 0.00069, the most of 34 tried that pile up no residue. Over the last 20 of 200 more cycles the mean growth is 0.0005 with that haste, and 7.4e-05 without."}}, "r²SCAN+rVV10": {"°C": [100, 150, 200, 250, 300, 350, 400], "Co in a cycle": [0, 0, 0, 0, 0, 0, 0], "Si in a cycle": [0, 0, 0, 0, 0, 0, 0], "Co from the precursor alone": [0, 0, 0, 0, 0, 0, 0], "still_changing_in_the_last_cycle": "125 °C", "at_400_°C_where_the_cycles_give_no_growth": {"left_on_each_nm2": {"Si*": 15, "P*": 5.2, "C2*": 1.7}, "most_limiting_step": "CoH(PF3)4* → CoH(PF3)3* + PF3*, in the dose and purge of CoH(PF3)4. Its barrier on the bare face is 0.42 eV. Made ten times faster both ways, it raises the growth a few cycles later from 3.2e-05 to 0.0003, the most of 36 tried that pile up no residue. Over the last 20 of 200 more cycles the mean growth is 0.00029 with that haste, and 3.1e-05 without."}}, "optB88-vdW": {"°C": [100, 150, 200, 250, 300, 350, 400], "Co in a cycle": [0, 0, 0, 0.0094, 0.016, 0.021, 0.029], "Si in a cycle": [0, 0, 0.0078, 0.019, 0.032, 0.042, 0.058], "Co from the precursor alone": [0.0092, 0.027, 0.037, 0.02, 0.01, 0.015, 0.022], "the same if its residues can form solids": [0.007, 0.011, 0.021, 0, 0, 0.018, 0.051], "still_changing_in_the_last_cycle": "175 and 275 to 650 °C", "at_400_°C_where_the_cycles_give_no_growth": {"left_on_each_nm2": {"Si*": 13, "P*": 6.5, "C2*": 0.38}, "most_limiting_step": "CoH(PF3)4* → Co(PF3)4* + H*, in the dose and purge of CoH(PF3)4. Its barrier on the bare face is 0.26 eV. Made ten times faster both ways, it raises the growth a few cycles later from 0.028 to 0.14, the most of 31 tried that pile up no residue. Over the last 20 of 200 more cycles the mean growth is 0.035 with that haste, and 0.013 without."}}, "RPBE": {"°C": [100, 150, 200, 250, 300, 350, 400], "Co in a cycle": [0, 0, 0, 0, 0, 0, 0], "Si in a cycle": [0, 0, 0, 0, 0, 0, 0], "Co from the precursor alone": [0, 0, 0, 0, 0, 0, 0], "at_400_°C_where_the_cycles_give_no_growth": {"left_on_each_nm2": {"Si*": 13, "C2*": 0.075}, "most_limiting_step": "CoH(PF3)4* → Co(PF3)4* + H*, in the dose and purge of CoH(PF3)4. Its barrier on the bare face is 0.27 eV. Made ten times faster both ways, it raises the growth a few cycles later from 1.7e-06 to 1.6e-05, the most of 34 tried that pile up no residue. Over the last 20 of 200 more cycles the mean growth is 1.6e-05 with that haste, and 1.7e-06 without."}}, "rev-vdW-DF2, if every adsorbate crowds every other": {"50 to 100 °C": "no growth of CoSi", "125 to 575 °C": "no growth of CoSi, with solid SiP favoured", "600 to 650 °C": "no growth of CoSi, with solid SiP favoured; the precursor by itself deposits more if its residues can form Co2P"}}, "one_simulated_cycle": {"about": "Cycle 100 of rev-vdW-DF2's simulation at 400 °C, on each nm². Only the largest amounts are given.", "doses": [{"dose": "CoH(PF3)4", "gases_given_off_less_taken_up": {}, "left_after_its_purge": {"Si*": 15, "P*": 5.3, "C2*": 1.7}, "change_in_solids": {}}, {"dose": "SiH3N(CH3)2", "gases_given_off_less_taken_up": {}, "left_after_its_purge": {"Si*": 15, "P*": 5.3, "C2*": 1.7}, "change_in_solids": {}}]}, "simulated_window_up_to_400_°C": {"rev-vdW-DF2": "none", "r²SCAN+rVV10": "none", "optB88-vdW": "none", "RPBE": "none", "agreement": "No functional has one.", "rev-vdW-DF2, if every adsorbate crowds every other": "none"}}